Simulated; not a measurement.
{"formula": "In", "space_group": "I4/mmm", "property": "phonon spectrum", "method": {"name": "harmonic phonons by finite displacements in r²SCAN", "program": "The DFT code for the forces and phonopy 4.13 for the interpolation, with our own scripts for the force constants and sums", "known_error": "In our tests on crystals that r²SCAN makes metals without moments, the entropy at 298 K was typically 2% from the measured one and at worst 13% too low (13 crystals), the highest optical frequency at Γ, without any longitudinal shift, typically 4% and at worst 14% (14), and the zone's boundary wasn't tested."}, "notes": ["The force constants are from frozen waves at 13 distinct wavevectors, on a superlattice that is at least 13 Å across. The softest waves were calculated again with more k-points.", "The electrons are smeared by 0.15 eV, which weakens any anomaly that comes from the Fermi surface.", "The sums over the modes are given whether or not the crystal survives to each temperature, and leave out anharmonicity, thermal expansion and the electrons' part.", "The k-points can move a metal's low modes far: in our tests a denser mesh raised one by half in one metal, and made a large imaginary one real in another.", "An instability that the Fermi surface causes between the calculated wavevectors could be missed, as could a weak one to a uniform strain.", "The Debye temperature is that of a Debye spectrum with the same mean frequency, and can lie far from the usual one, which rests on the sound waves.", "Wavevectors q are in the reciprocal axes of the conventional cell."], "caution": "Some of these results are doubtful; see the notes after them.", "structure": {"cell": {"a": 3.286, "c": 4.871}, "sites": [["In", "2a", 0, 0, 0]], "relaxed_in": "r²SCAN", "starting_structure": "a measured one from the Crystallography Open Database"}, "values": {"has_imaginary_modes": false, "highest_frequency_cm-1": 113, "frequencies_at_zone_boundary_cm-1": {"q = (1/2, 0, 1/2)": [24, 29, 113], "q = (1/2, 1/2, 0)": [42, 64, 110], "q = (0, 0, 1)": [45, 45, 104]}, "dispersion_cm-1": {"(ζ, 0, 0)": {"ζ = 0": [0, 0, 0], "ζ = 1/4*": [12, 23, 56], "ζ = 1/2": [28, 63, 93], "ζ = 3/4*": [37, 80, 91], "ζ = 1": [45, 45, 104]}, "(ζ, ζ, 0)": {"ζ = 0": [0, 0, 0], "ζ = 1/8": [16, 20, 43], "ζ = 1/4": [29, 35, 79], "ζ = 3/8*": [41, 55, 102], "ζ = 1/2": [42, 64, 110]}, "(0, 0, ζ)": {"ζ = 0": [0, 0, 0], "ζ = 1/4*": [11, 11, 42], "ζ = 1/2": [26, 26, 76], "ζ = 3/4*": [39, 39, 97], "ζ = 1": [45, 45, 104]}}, "density_of_states": {"bin_width_cm-1": 10, "percent_of_modes": [1, 3, 11, 16, 15, 9, 8, 8, 7, 15, 8, 0]}, "mean_frequency_cm-1": 60, "debye_temperature_of_the_mean_frequency_K": 115, "widest_gap_cm-1": 0, "zero_point_energy_meV_per_atom": 11.1, "vibrational_free_energy_meV_per_atom": {"50 K": 7, "100 K": -6, "200 K": -50, "298 K": -105, "600 K": -320, "1000 K": -666}, "vibrational_entropy_J_per_K_mol_atoms": {"50 K": 17.8, "100 K": 32.7, "200 K": 49.3, "298 K": 59.2, "600 K": 76.5, "1000 K": 89.3}, "isochoric_heat_capacity_J_per_K_mol_atoms": {"50 K": 19.2, "100 K": 23.2, "200 K": 24.5, "298 K": 24.7, "600 K": 24.9, "1000 K": 24.9}, "isochoric_specific_heat_at_298_K_J_per_g_K": 0.215, "mean_on_site_force_constant_N_per_m": {"In": 29}, "rms_displacement_along_one_axis_at_298_K_Å": null, "rms_displacement_along_one_axis_at_0_K_Å": null, "rms_displacement_by_axis_at_298_K_Å": null}, "measured": ["The measured heat capacity is 26.7 J/(K·mol of atoms), at 298.15 K, from a thermochemical table (quoted by the CRC Handbook of Chemistry and Physics, 2000).", "The measured standard entropy is 57.8 J/(K·mol of atoms), at 298.15 K, from a thermochemical table (quoted by the CRC Handbook of Chemistry and Physics, 2000).", "A measured heat capacity is at constant pressure, and so tends to lie above one at constant volume. It also includes any share of the spins and of the conduction electrons.", "A measured entropy includes any share of the spins and of the conduction electrons, and what expansion adds, which a value at a fixed volume leaves out.", "Measured: Debye temperature 112 K.", "Measured: Debye temperature 109 K (tetragonal).", "Measured: Debye temperature 108 K (tetragonal, 0 K, calorimetric).", "Measured: heat capacity 26.8 J/(mol K) (300 K, labelled as constant-volume specific heat).", "Measured: heat capacity 27.4 J/(mol K) (300 K).", "Measured: heat capacity 27.4 J/(mol K) (body-centred tetragonal, 293 K).", "Measured: standard entropy 58.07 J/(mol K) (A6 (tetragonal), 298 K).", "Measured: standard entropy 57.8 J/(mol K), or 57.8 J/(K·mol of atoms) (298 K)."], "ground_state": {"method": "r²SCAN", "program": "dft", "energy_above_hull_meV_per_atom": 0, "magnetic_order": "none"}, "notes_on_the_results": {"notes": ["No mode is imaginary at the wavevectors that were calculated. Between them the interpolation dips to 12i cm⁻¹ in a few modes, which is probably its own error. Calculated directly at q = (1/8, 1/8, 0), where it gave 11i, the lowest mode is 16 cm⁻¹.", "The zone's boundary is listed only where a wave doubles the cell. The softest mode there moves the atoms mostly perpendicular to c.", "The spectrum has no gap wider than 6 cm⁻¹.", "The displacements are unsettled and may be far off, and the sums at 50 to 200 K are less sure than the rest, since they rest on the longest waves, which the interpolation makes too soft.", "The dispersion's lines are in the reciprocal axes of the conventional cell, and run from Γ up to the wave that doubles the primitive cell. A point with * is interpolated, which is least sure for the lowest branches, and can make a real mode imaginary. Here the interpolation may well make the lowest modes too soft."]}, "run_times": {"this_property": ["r²SCAN single point, 5 runs (1 atom): from 3 s (9,216 k-points) to 29 s (9,600 k-points) on 4 vCPUs (AMD EPYC), summing to 46 s.", "r²SCAN single point, 18 runs: from 13 s (2 atoms, 4,608 k-points) to 54 s (4 atoms, 2,304 k-points) on 16 vCPUs, summing to 9.3 min.", "phonopy, phonon spectrum and thermal properties from given force constants (1 atom): 2 s on 4 vCPUs (AMD EPYC).", "phonopy, phonon density of states from given force constants (1 atom): 2 s on 4 vCPUs (AMD EPYC).", "phonopy, phonon dispersion from given force constants (1 atom): 2 s on 4 vCPUs (AMD EPYC).", "Together these used 2.5 vCPU-hours."]}}